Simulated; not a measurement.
{"formula": "TlPbFe2I8", "space_group": "P1", "property": "magnetic ground state among collinear orders", "method": {"name": "r²SCAN+U+rVV10 (U = 2.5 eV on Fe)", "program": "dft", "known_error": "On oxides and halides with a U in our tests, it told rightly whether a magnet has a net moment or is an antiferromagnet in 158 of 184, missed measured ordered moments by 0.3 μB on average, and gave an order to 10 of 11 that really have none. Its competing phases and elements may have used any of our builds. Put on one zero, their energies agreed within 0.13 meV per atom in nine of ten, but about one magnetic run in fifty ended in another state."}, "notes": ["The moments are spins alone, and a site's is that within a sphere whose radius is about 0.4 of its atom's shortest bond.", "A label such as Fe2 counts that element's sites, in the structure's order.", "The values with spin–orbit coupling rest on a further run, with no atom moved and the spins started along c. All the others leave it out.", "In our tests on five chlorides and bromides, the gap in r²SCAN with a U was up to 1.5 eV too narrow.", "With a U, an order of the d orbitals can distort a crystal far more than it really does."], "caution": "Some of these results are doubtful; see the notes after them.", "values": {"magnetic_order": "antiferromagnetic", "kind_of_order_is_decided_in_this_method": true, "net_moment_μB_per_formula_unit": 0.0, "site_moments_μB": {"Fe2": [3.56, -3.56], "Fe1": [3.81, -3.81], "I2": [0.12, -0.12], "I8": [0.03, -0.03], "I4": [0.12, -0.12], "I7": [0.11, -0.11], "I3": [0.11, -0.11]}, "with_spin_orbit": {"sizes_of_spin_moments_μB": {"Fe": {"from": 3.56, "to": 3.79}}}, "without_it_on_the_same_k_points": {"sizes_of_spin_moments_μB": {"Fe": {"from": 3.56, "to": 3.81}}}, "list_of_orders": [{"order": "the ground state's order (spins opposed in none of the Fe1–Fe2 pairs at 5.80 Å, none at 5.99 Å, none at 6.82 Å and all at 6.93 Å)", "energy_meV_per_magnetic_atom": -6.1}, {"order": "spins opposed in none of the Fe1–Fe2 pairs at 5.80 Å, all at 5.99 Å, none at 6.82 Å and all at 6.93 Å", "energy_meV_per_magnetic_atom": -5.4}, {"order": "spins opposed in all of the Fe1–Fe2 pairs at 5.80 Å, none at 5.99 Å, all at 6.82 Å and none at 6.93 Å", "energy_meV_per_magnetic_atom": -5.0}, {"order": "spins opposed in all of the Fe1–Fe2 pairs at 5.80 Å, none at 5.99 Å, none at 6.82 Å and none at 6.93 Å", "energy_meV_per_magnetic_atom": -4.9}, {"order": "parallel spins", "energy_meV_per_magnetic_atom": 0}]}, "structure": {"cell": {"a": 7.142, "b": 7.183, "c": 10.362, "alpha": 86.39, "beta": 85.71, "gamma": 70.7}, "sites": [["Tl", "1a", 0, 0, 0], ["Pb", "1a", 0.1323, 0.8987, 0.5217], ["Fe", "1a", 0.5015, 0.3176, 0.2722], ["Fe", "1a", 0.745, 0.5569, 0.7389], ["I", "1a", 0.3449, 0.695, 0.7743], ["I", "1a", 0.3474, 0.2442, 0.4924], ["I", "1a", 0.3544, 0.6948, 0.2356], ["I", "1a", 0.4613, 0.1609, 0.0677], ["I", "1a", 0.8078, 0.166, 0.7111], ["I", "1a", 0.8094, 0.6978, 0.5031], ["I", "1a", 0.8793, 0.2253, 0.2978], ["I", "1a", 0.8795, 0.5688, 0.9632]], "relaxed_in": "r²SCAN+U+rVV10 (U = 2.5 eV on Fe)", "starting_structure": "a calculated one from the Alexandria database"}, "ground_state": {"method": "r²SCAN+U+rVV10", "program": "dft", "energy_above_hull_meV_per_atom": 88}, "notes_on_the_results": {"notes": ["By their coarse meshes of k-points, the list's energies can be several meV off.", "The crystal's relaxation began in space group C2/m with 12 atoms in the primitive cell, and didn't keep that symmetry.", "Spins are parallel out to 6.82 Å, and opposed in all of the Fe1–Fe2 pairs at 6.92 Å and in none of the Fe1–Fe1 pairs at 7.14 Å. The spins form (010) layers 1.6 to 5.2 Å apart, two up and two down.", "This is the lowest state found from 17 collinear starts. The list's distances and energies, per Fe, are from rougher runs with fewer k-points, on the structure relaxed from parallel spins. With the two compared states relaxed and with the full k-points, this state lies 6.2 meV per Fe below parallel spins. The list leaves out further states, from −4.7 up.", "The electrons with a U may settle in several states, and this is the lowest that a search found in this cell. The orbitals with a U have less symmetry than the starting structure, and the atoms were free to follow. A run that starts from free atoms' orbitals, with high parallel spins, ends instead in a metal. That lies 11 meV per atom above the lowest state that a search of the orbitals finds, with both on a starting guess that a learned potential had relaxed and DFT hadn't."]}}